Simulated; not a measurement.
{"formula": "Cs2USb2S6", "space_group": "C2/m", "property": "Bader charges", "method": {"name": "r²SCAN+rVV10, with Bader's analysis of the density", "program": "our DFT code", "known_error": "In our tests on over 100 crystals, our DFT code's and VASP's mean charges of an element differed by 0.01 e in the median, and by about 0.3 e at most, in perchlorates, where our DFT code's match a calculation with all the electrons."}, "notes": ["Sites are numbered by element in the order of the structure's list, and are given only where an element's atoms differ by 0.05 e or more.", "A Bader charge is not an oxidation state: in a salt it's usually smaller, and in an alloy it also counts how the atoms share the space.", "Our own script averages the atoms' charges, and gives any maximum of the density on a bond between two like atoms of a non-metal or metalloid to those atoms.", "The values leave out spin–orbit coupling.", "The remaining notes are on the crystal's structure and ground state.", "Without spin–orbit coupling, a narrow gap in r²SCAN+rVV10 of a compound of Sb, Te, Hg or Tl can be too wide as well as too narrow.", "With spin–orbit coupling a gap in r²SCAN+rVV10 is usually too narrow, so it needn't be nearer the real one than the gap without."], "values": {"mean_charges_e": {"Cs": 0.83, "U": 2.17, "Sb": 0.82, "S": -0.91}, "charges_of_unlike_sites_e": {"S1": -0.86, "S2": -0.94}, "mean_basin_volumes_Å3": {"Cs": 39.0, "U": 17.9, "Sb": 32.5, "S": 34.3}}, "structure": {"cell": {"a": 15.414, "b": 7.14, "c": 7.533, "beta": 117.29}, "sites": [["Cs", "4i", 0.2424, 0, 0.7738], ["U", "2a", 0, 0, 0], ["Sb", "4i", 0.4558, 0, 0.6317], ["S", "4i", 0.1658, 0, 0.2611], ["S", "8j", 0.065, 0.2541, 0.8323]], "relaxed_in": "r²SCAN+rVV10", "starting_structure": "a calculated one from the Alexandria database"}, "ground_state": {"method": "r²SCAN+rVV10", "program": "our DFT code", "energy_above_hull_meV_per_atom": 138, "magnetic_order": "none"}, "run_times": {"this_property": ["Our DFT code, r²SCAN+rVV10 single point with Bader charges (11 atoms, 120 k-points): 23 s on 16 vCPUs (Intel Xeon)."]}}